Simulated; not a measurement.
{"formula": "NdMnB4", "space_group": "Pbam", "property": "Bader charges", "method": {"name": "r²SCAN, with Bader's analysis of the density", "program": "our DFT code", "known_error": "In our tests on ten compounds of lanthanides with 4f in the core, our DFT code's charge on the lanthanide was 0.03 to 0.08 e higher than VASP's, and no other element's differed by more."}, "notes": ["A Bader charge is not an oxidation state: in a salt it's usually smaller, and in an alloy it also counts how the atoms share the space.", "Our own script averages the atoms' charges, and gives any maximum of the density on a bond between two like atoms of a non-metal or metalloid to those atoms.", "Electrons between the atoms, as in an electride, count as an atom's unless the density has a maximum there.", "The remaining notes are on the crystal's structure and ground state.", "Nd is calculated as trivalent, with its 4f electrons held in the core, so their moment and levels are left out. Its PAW file is pslibrary's, regenerated with an added f projector that was set by agreement with VASP.", "r²SCAN can give a metal moments that are too large, or that the real one lacks, and can choose the wrong order."], "caution": "The crystal's structure or ground state is in some doubt; see the notes after the results.", "values": {"mean_charges_e": {"Nd": 1.6, "Mn": 0.74, "B": -0.58}, "mean_basin_volumes_Å3": {"Nd": 15.8, "Mn": 10.1, "B": 9.3}}, "structure": {"cell": {"a": 6.058, "b": 11.755, "c": 3.536}, "sites": [["Nd", "4g", 0.1253, 0.1513, 0], ["Mn", "4g", 0.1314, 0.4147, 0], ["B", "4h", 0.0222, 0.688, 0.5], ["B", "4h", 0.111, 0.5455, 0.5], ["B", "4h", 0.1411, 0.9669, 0.5], ["B", "4h", 0.2198, 0.8168, 0.5]], "relaxed_in": "r²SCAN", "starting_structure": "a calculated one from the Materials Project"}, "ground_state": {"method": "r²SCAN", "program": "our DFT code", "energy_above_hull_meV_per_atom": 36, "magnetic_order_without_4f_moments": "antiferromagnetic"}, "notes_on_the_results": {"notes": ["The remaining notes are on the crystal's structure and ground state.", "Learned potentials relaxed some other structures of this formula and put them higher, and DFT didn't calculate them, so one may still be lower."]}, "run_times": {"this_property": ["Our DFT code, r²SCAN single point with Bader charges (48 atoms, 192 k-points, spin-polarised): 2.4 min on 16 vCPUs (AMD EPYC)."]}}